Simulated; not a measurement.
{"formula": "NiPd6Sb", "space_group": "C2/m", "property": "plasma frequency and Fermi velocity", "method": {"name": "r²SCAN", "program": "The DFT code and BoltzTraP2 26.3.1", "known_error": "In our tests on 28 metals, its plasma frequencies missed the measured ones by 13% in the median and were mostly too high, most of all in the magnets Fe and FeSn, at 1.7 and 2.6 times the measured."}, "notes": ["BoltzTraP2 interpolated the bands from 1363 irreducible k-points. The sums over the Fermi surface are at 300 K, without spin–orbit coupling. The plasma frequency is Drude's, unscreened. All electrons are taken to have one mean free path λ, which isn't calculated. Correlations that make electrons heavier are left out.", "These are the figures of the magnetic order that is given, and can change much with that order.", "The remaining notes are on the crystal's structure and ground state.", "r²SCAN can give a metal moments that are too large, or that the real one lacks, and can choose the wrong order."], "caution": "The crystal's structure or ground state is in some doubt; see the notes after the results.", "values": {"plasma_frequency_eV": 4.08, "rms_fermi_velocity_1e5_m_per_s": 4.88, "resistivity_times_mean_free_path_1e-16_ohm_m2": 16.1, "lowest_plasma_frequency_eV": 3.67, "highest_plasma_frequency_eV": 4.72, "resistivity_times_mean_free_path_along_best_axis_1e-16_ohm_m2": 12.5, "resistivity_times_mean_free_path_along_worst_axis_1e-16_ohm_m2": 19.7, "spin_polarisation_of_current_percent": 30}, "structure": {"cell": {"a": 8.549, "b": 4.077, "c": 7.852, "beta": 117.49}, "sites": [["Ni", "2a", 0, 0, 0], ["Pd", "4i", 0.236, 0, 0.8753], ["Pd", "4i", 0.2545, 0, 0.372], ["Pd", "4i", 0.4947, 0, 0.7704], ["Sb", "2c", 0, 0, 0.5]], "relaxed_in": "r²SCAN", "starting_structure": "a calculated one from the Alexandria database"}, "ground_state": {"method": "r²SCAN", "program": "dft", "energy_above_hull_meV_per_atom": 38, "magnetic_order": "ferromagnetic", "kind_of_order_is_decided_in_this_method": false}, "notes_on_the_results": {"notes": ["The plasma frequency is 4.72 eV at 3° from the normal to the bc plane, 3.78 at 3° from c and 3.67 along b, with a root mean square of 4.08.", "The resistivity times λ is 12.5 × 10⁻¹⁶ Ω m² at 2° from the normal to the bc plane, 18.0 along b and 19.7 at 2° from c, with a harmonic mean of 16.1.", "The mean plasma frequency is 3.29 eV for the majority spin and 2.42 eV for the minority spin, which add in squares. In these sums the two spins have 0.17 and 0.24 states per eV and atom, with root-mean-square velocities of 6.16 and 3.76 × 10⁵ m/s. With one relaxation time, the current's spin polarisation is 30%, in favour of the majority spin.", "The remaining notes are on the crystal's structure and ground state.", "The magnetic order is undecided, since the lowest states are too close to rank with confidence."]}, "run_times": {"this_property": ["r²SCAN single point with band energies, 7 runs (8 atoms, 768 k-points, spin-polarised): from 43 s (bands at 163 k-points) to 74 s (bands at 454 k-points) on 16 vCPUs (AMD EPYC), summing to 6.2 min.", "BoltzTraP2, band interpolation and Boltzmann transport, 3 runs (8 atoms): from 12 s (12 bands, 163 irreducible k-points) to 23 s (13 bands, 1,363 irreducible k-points) on 4 vCPUs (AMD EPYC), summing to 52 s.", "Together these used 1.7 vCPU-hours."]}}